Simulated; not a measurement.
{"formula": "Nd5Tl3", "space_group": "I4/mcm", "property": "electric field gradients and quadrupole couplings", "method": {"name": "r²SCAN", "program": "our DFT code", "known_error": "These runs use our DFT code's usual PAW data, as the ground state did."}, "notes": ["The gradients are for atoms at rest. Vzz is the tensor's principal value of largest size. A site's number counts its element's sites in the structure's order.", "Spin–orbit coupling is left out, which can move the gradients at and beside Tl. In our tests it moved some heavy elements' by next to nothing, and Bi's in Bi₂Se₃ by over half.", "We haven't compared a gradient at Tl1 and Tl2 with measurement, so the known error doesn't cover it.", "The gradients are those of the magnetic state, whose order, uneven filling of the orbitals or slight distortion can give a site a gradient or an asymmetry that the structure's symmetry forbids. Where it makes a site's atoms differ, the largest is given.", "In our tests on five metals of lanthanides with 4f in the core, each relaxed in both codes, our DFT code's and VASP's gradients at atoms other than the lanthanide and Pt differed by up to a quarter, and small ones and their asymmetries by more.", "The remaining notes are on the crystal's structure and ground state.", "Nd is calculated as trivalent, with its 4f electrons held in the core, so their moment and levels are left out. Its PAW file is pslibrary's, regenerated with an added f projector that was set by agreement with VASP.", "The ground state's values with spin–orbit coupling are our DFT code's without it, plus the changes that VASP finds in r²SCAN, since our DFT code can't add it with our PAW files that hold 4f electrons in the core."], "caution": "The crystal's structure or ground state is in some doubt; see the notes after the results.", "values": {"sites": {"Nd1": {"Vzz_1e21_V_per_m2": null}, "Nd2": {"Vzz_1e21_V_per_m2": null}, "Tl1": {"Vzz_1e21_V_per_m2": 44.6, "asymmetry": 0.0, "Vzz_axis": "along c (towards a neighbouring Tl)"}, "Tl2": {"Vzz_1e21_V_per_m2": 7.73, "asymmetry": 0.49, "Vzz_axis": "along c"}}}, "structure": {"cell": {"a": 12.576, "c": 6.301}, "sites": [["Nd", "4b", 0, 0.5, 0.25], ["Nd", "16k", 0.0861, 0.2171, 0], ["Tl", "4a", 0, 0, 0.25], ["Tl", "8h", 0.1599, 0.6599, 0]], "relaxed_in": "r²SCAN", "starting_structure": "a calculated one from the Materials Project"}, "ground_state": {"method": "r²SCAN", "program": "our DFT code", "energy_above_hull_meV_per_atom": 0, "magnetic_order_without_4f_moments": "ferromagnetic", "kind_of_order_is_decided_in_this_method": false}, "notes_on_the_results": {"notes": ["In 10²¹ V/m², Vzz comes out as +27.9 (asymmetry 0.00) at Nd1 and −8.08 (asymmetry 0.72) at Nd2. That isn't given as a value, since the 4f electrons are frozen as a round shell, which leaves out their own gradient.", "The remaining notes are on the crystal's structure and ground state.", "Learned potentials relaxed some other structures of this formula and put them higher, and DFT didn't calculate them, so one may still be lower.", "The magnetic order is undecided, since the lowest states are too close to rank with confidence. DFT often gives a metal weak moments, outside its 4f shells, that the real one lacks, so this one's may not be real."]}, "run_times": {"this_property": ["Our DFT code, r²SCAN single point with electric field gradients (16 atoms, 375 k-points, spin-polarised): 4.8 min on 16 vCPUs (Intel Xeon).", "Our DFT code, r²SCAN single point with electric field gradients on a coarser k-mesh as a check (16 atoms, 180 k-points, spin-polarised): 5.7 min on 4 vCPUs (Intel Xeon).", "Together these used 99 vCPU-minutes."]}}